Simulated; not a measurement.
{"formula": "Y4Rh3Cu", "space_group": "P4/mmm", "property": "electric field gradients and quadrupole couplings", "method": {"name": "r²SCAN", "program": "dft", "known_error": "In our tests on 74 crystals, 83 quadrupole couplings of various elements lay typically 10% from the measured ones, and within 25% four times in five, though small ones can be far off."}, "notes": ["The gradients are for atoms at rest. Vzz is the tensor's principal value of largest size. A coupling is the size of eQVzz/h, for the isotope's tabulated quadrupole moment Q (Stone, IAEA, INDC(NDS)-0833, 2021). A site's number counts its element's sites in the structure's order."], "caution": "Some of these results are doubtful; see the notes after them.", "structure": {"cell": {"a": 4.836, "c": 6.894}, "sites": [["Y", "4i", 0, 0.5, 0.2475], ["Rh", "1a", 0, 0, 0], ["Rh", "1b", 0, 0, 0.5], ["Rh", "1c", 0.5, 0.5, 0], ["Cu", "1d", 0.5, 0.5, 0.5]], "relaxed_in": "r²SCAN", "starting_structure": "a calculated one from the Alexandria database"}, "values": {"sites": {"Y": {"Vzz_1e21_V_per_m2": 1.72, "asymmetry": 0.61}, "Rh1": {"Vzz_1e21_V_per_m2": -0.82, "asymmetry": 0.0}, "Rh2": {"Vzz_1e21_V_per_m2": null}, "Rh3": {"Vzz_1e21_V_per_m2": null}, "Cu": {"Vzz_1e21_V_per_m2": 0.26, "asymmetry": 0.0, "Vzz_axis": "along c", "isotope": "63Cu", "quadrupole_coupling_size_MHz": 1.36, "highest_NQR_line_MHz": 0.682}}}, "ground_state": {"method": "r²SCAN", "program": "dft", "energy_above_hull_meV_per_atom": 21, "magnetic_order": "none"}, "notes_on_the_results": {"notes": ["In 10²¹ V/m², Vzz comes out as −0.08 (asymmetry 0.00) at Rh2 and +0.25 (asymmetry 0.00) at Rh3. That isn't given as a value, since it changes much with the k-points.", "At Cu, a coarser mesh of k-points changes the gradient by 14%.", "By Löwdin's projections, Cu's d orbitals hold 9.71 electrons, and dxy + dx²−y² − (dxz + dyz)/2 − dz² is 0.00, with z along the axis of Vzz. These counts move charge from anions to cations, so they compare only between sites with like neighbours, and to about 0.03 electron. A positive imbalance makes Vzz more positive, but uneven p orbitals, which aren't counted, often outweigh it.", "At Y and Rh1, a coarser mesh of k-points may change the gradient by up to a quarter, or by 0.04 × 10²¹ V/m² where it is small."]}, "run_times": {"this_property": ["r²SCAN single point with electric field gradients (8 atoms, 2,304 k-points): 15 s on 16 vCPUs (AMD EPYC).", "r²SCAN single point with electric field gradients (8 atoms, 1,210 k-points): 30 s on 4 vCPUs (AMD EPYC).", "r²SCAN single point (8 atoms, 500 k-points): 22 s on 4 vCPUs (AMD EPYC).", "Together these used 7.5 vCPU-minutes."]}}